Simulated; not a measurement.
{"formula": "AgVAsO6", "space_group": "C2/c", "property": "lattice thermal conductivity", "of": {"temperature_K": 600}, "method": {"name": "the phonons' Boltzmann equation with three-phonon, four-phonon and isotope scattering but none by spins, and wave-like tunnelling between branches, on forces from r²SCAN", "program": "The DFT code, phono3py 4.13 and FourPhonon 1.3, with our own scripts for the force constants", "known_error": "In our test of r²SCAN near 300 K on 7 crystals with such strongly damped phonons, it was typically a factor of 1.4 from the measured value, and mostly too low. None of those was a metal or a magnet, or held hydrogen."}, "notes": ["The crystal is taken as perfectly ordered, and any mixing of its elements on one kind of site, as in a solid solution, would usually lower the conductivity, and greatly if their masses differ widely.", "The conductivity is a mean over directions, for the perfect lattice as it is at 0 K, whether or not that survives to this temperature.", "The force constants were fitted to the forces in 40 randomly displaced supercells, with Born charges found by perturbation theory with PBEsol+U, on the crystal as relaxed in that, with a U of 5 eV on Ag and 2.4 eV on V.", "The forces are those of the antiferromagnetic state that was calculated, at 0 K. Heat that the spins carry is left out, and so is their scattering of phonons. That scattering would lower the lattice's part, above all where the spins are disordered. In our test at 300 K, MnF₂, MnO and MnTe, and NiO and Fe₂O₃ with a U, came out at 0.7 to 1.4 times their measured conductivities, but Cr₂O₃ at 3.4 times.", "The strongest bonds set the cubic forces' share, which says little of a loosely held atom.", "The carriers' medians are weighted by the heat that each mode carries, and that of the free path needn't be the product of the other two. These medians follow whichever modes still carry the heat, so more scattering can raise them.", "The carriers' speed along a direction is only its part that way, and the figures that name no direction are of the mean.", "Branches are counted from the lowest at each wavevector.", "The phonons' mesh has 450 wavevectors, and a listed mode's share of the heat is that of all its equivalent wavevectors together. The modes nearest Γ also stand for the longer waves that the mesh misses, so their shares, and those of the lowest frequencies, depend on the mesh.", "Tunnelling between branches is in the conductivity, and is left out of the shares of the heat and of the medians.", "An element's sites are numbered in the order in which the structure lists them.", "The heat capacity and the diffusivity too are the vibrations' alone.", "Wavevectors q are in the reciprocal axes of the conventional cell.", "The remaining notes are on the crystal's structure and ground state.", "r²SCAN can choose the wrong magnetic order, or give one to a crystal that really has none."], "caution": "Some of these results are doubtful; see the notes after them.", "values": {"conductivity_W_per_m_K": 3.1, "conductivity_by_axis_W_per_m_K": {"a": 4.0, "b": 3.4, "c": 2.0}, "isotopically_pure_conductivity_W_per_m_K": 3.1, "conductivity_in_100_nm_grains_W_per_m_K": 2.6, "conductivity_by_axis_within_one_100_nm_grain_W_per_m_K": {"a": 3.4, "b": 2.9, "c": 1.7}, "frequency_below_which_heat_is_carried_in_100_nm_grains_cm-1": {"50%": 74, "90%": 210}, "percent_of_heat_by_the_lowest_three_branches_in_100_nm_grains": 55, "lattice_thermal_diffusivity_mm2_per_s": 0.93, "isochoric_heat_capacity_MJ_per_m3_K": 3.38, "heat_carriers": {"median_free_path_nm": 14, "median_speed_km_per_s": 2.8, "median_lifetime_ps": 4.9, "percent_of_heat_capacity_that_carries_half_the_heat": 0.84}, "heat_carriers_along_the_best_direction": {"median_speed_km_per_s": 2.3, "median_lifetime_ps": 4.5, "percent_of_heat_capacity_that_carries_half_the_heat": 0.58}, "heat_carriers_along_the_worst_direction": {"median_speed_km_per_s": 1.6, "median_lifetime_ps": 6.4, "percent_of_heat_capacity_that_carries_half_the_heat": 0.43}, "frequency_below_which_heat_is_carried_cm-1": {"50%": 63, "90%": 191}, "percent_of_heat_by_frequency_cm-1": {"0 to 50": 33, "50 to 100": 36, "100 to 150": 15, "150 to 200": 7, "200 to 250": 3, "250 to 300": 1, "over 300": 5}, "percent_of_heat_by_branch": {"1": 20, "2": 24, "3": 18, "4": 4, "5": 3, "6": 2, "7 to 54": 27}, "modes_that_carry_the_most_heat": [{"branch": 3, "at": "q = (0, 1/5, 0)", "equivalent_wavevectors": 2, "frequency_cm-1": 48, "speed_km_per_s": 5.9, "lifetime_ps": 15, "percent_of_heat": 3.6}, {"branch": 2, "at": "q = (1/9, 0, 0)", "equivalent_wavevectors": 2, "frequency_cm-1": 27, "speed_km_per_s": 3.5, "lifetime_ps": 33, "percent_of_heat": 2.9}, {"branch": 3, "at": "q = (1/9, 0, 0)", "equivalent_wavevectors": 2, "frequency_cm-1": 56, "speed_km_per_s": 6.6, "lifetime_ps": 8.6, "percent_of_heat": 2.7}, {"branch": 2, "at": "q = (0, 1/5, 1/5)", "equivalent_wavevectors": 4, "frequency_cm-1": 33, "speed_km_per_s": 3.3, "lifetime_ps": 18, "percent_of_heat": 2.2}, {"branch": 3, "at": "q = (1/9, 1/5, 0)", "equivalent_wavevectors": 4, "frequency_cm-1": 70, "speed_km_per_s": 5.2, "lifetime_ps": 6.6, "percent_of_heat": 2.1}, {"branch": 3, "at": "q = (0, 1/5, 1/5)", "equivalent_wavevectors": 4, "frequency_cm-1": 52, "speed_km_per_s": 5.0, "lifetime_ps": 7.1, "percent_of_heat": 2.1}, {"branch": 2, "at": "q = (0, 1/5, 0)", "equivalent_wavevectors": 2, "frequency_cm-1": 24, "speed_km_per_s": 3.1, "lifetime_ps": 28, "percent_of_heat": 1.9}, {"branch": 3, "at": "q = (0, 0, 1/5)", "equivalent_wavevectors": 2, "frequency_cm-1": 32, "speed_km_per_s": 4.5, "lifetime_ps": 15, "percent_of_heat": 1.9}], "heat_capacity_weighted_anharmonic_linewidth_percent_of_frequency": 5.9, "cubic_forces_at_classical_thermal_displacements_percent_of_harmonic": 20, "four_phonon_percent_of_heat_carrying_phonons_scattering": 13, "tunnelling_percent_of_conductivity": 20}, "structure": {"cell": {"a": 4.804, "b": 8.804, "c": 9.534, "beta": 92.13}, "sites": [["Ag", "4a", 0, 0, 0], ["V", "4e", 0, 0.3034, 0.25], ["As", "4e", 0, 0.631, 0.25], ["O", "8f", 0.1431, 0.4723, 0.3527], ["O", "8f", 0.1983, 0.2308, 0.8535], ["O", "8f", 0.1999, 0.156, 0.3621]], "relaxed_in": "r²SCAN", "starting_structure": "a calculated one from the Alexandria database"}, "ground_state": {"method": "r²SCAN", "program": "dft", "energy_above_hull_meV_per_atom": 73, "magnetic_order": "antiferromagnetic", "kind_of_order_is_decided_in_this_method": false}, "notes_on_the_results": {"notes": ["The conductivity would be 14% higher without four-phonon scattering, and 1% lower in the relaxation-time approximation.", "Our own correction for the longest sound waves, which phono3py's mesh samples poorly, gives 11% of the conductivity.", "The grains' walls are taken to scatter every phonon. The conductivity in grains includes 0.63 W/(m K) of tunnelling, which was calculated again with the walls' scattering added to the modes' widths. The values by axis within one grain include tunnelling.", "Tunnelling isn't calculated again for the mean values without four-phonon scattering and with one isotope of each element, but is held at 0.63 W/(m K).", "By the fitted force constants, the lowest optical mode at Γ is 65 cm⁻¹, moving the atoms mostly along c, with 43% of its kinetic energy on As, 39% on V and 14% on Ag; and the lowest mode of the waves that double the cell, at q = (0, 0, 1/2), is 36 cm⁻¹, with 33% of its kinetic energy on O (12% on O2 and 11% on O1), 26% on As, 23% on Ag and 19% on V. Under 40 cm⁻¹ the fit can be off by tens of cm⁻¹, and can hide a weak instability. A mode can be low because its atoms are heavy, so these shares needn't show which atom is held most loosely.", "At 600 K its phonons are strongly damped. Heat then also shifts their frequencies, which is left out, and can change the value by a third or more.", "A separate calculation of its harmonic spectrum, by frozen waves, found no imaginary mode at its own wavevectors.", "The remaining notes are on the crystal's structure and ground state.", "The crystal's relaxation began in space group P-31c with 18 atoms in the primitive cell, and didn't keep that symmetry.", "The magnetic order is undecided, since the states that were compared may fill their orbitals differently.", "Against the structure on which the magnetic orders were first compared, the lowest one's relaxation strains the crystal by up to 3.3% and shifts atoms by up to 0.36 Å.", "Without a U, the gap in r²SCAN of a compound with moments on an open d shell can be several times too narrow."]}, "run_times": {"this_property": ["Drawing of randomly displaced supercells: 4 s on 4 vCPUs (AMD EPYC).", "r²SCAN single point, 44 runs (spin-polarised): from 70 s (108 atoms, 18 k-points) to 21 min (180 atoms, 32 k-points) on 16 vCPUs, summing to 3.2 h.", "PBEsol+U single point, 2 runs (36 atoms, 24 k-points, spin-polarised): 51 to 81 s each on 4 vCPUs (Intel Xeon).", "PBEsol+U single point, 2 runs (36 atoms, spin-polarised): 30 s (128 k-points) and 56 s (96 k-points) on 16 vCPUs.", "PBEsol+U search for the lowest filling of the orbitals (36 atoms, 12 k-points, spin-polarised, light settings): 29 s on 4 vCPUs (Intel Xeon).", "PBEsol+U relaxation (36 atoms, 54 k-points, spin-polarised, 7 steps): 76 s on 16 vCPUs (Intel Xeon).", "PBEsol+U single point with band energies, 3 runs (36 atoms, 96 k-points, spin-polarised): from 38 s (bands at 86 k-points) to 61 s (bands at 10 k-points) on 16 vCPUs, summing to 2.6 min.", "PBEsol+U DFPT permittivity and Born charges with their ground state (36 atoms, 96 k-points, further k-points of its own for the field's response, spin-polarised): 8.8 min on 16 vCPUs (Intel Xeon).", "phono3py and FourPhonon, phonon Boltzmann transport with three-phonon scattering and randomly sampled four-phonon processes, after a fit of force constants to given forces (18 atoms, 450 three-phonon q-points): 8.8 min on 16 vCPUs (Intel Xeon).", "Together these used 58 vCPU-hours."]}}